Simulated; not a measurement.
{"formula": "AgNb(PO4)2", "space_group": "C2/m", "property": "point defect", "of": {"defect": "Nb vacancy"}, "method": {"name": "r²SCAN supercell at one k-point, searched from several starting structures in PBEsol, corrected for its size, and set against HSE06's band edges", "program": "VASP 6.6.1, with our DFT code for the band edges and the permittivity, and pydefect 0.10.1 for the correction"}, "notes": ["Charges from +1 to −5 were calculated, in a supercell of 48 atoms whose images lie 9.6 Å apart. There, at one mean-value k-point, away from Γ, VASP relaxed 16 defect structures with PBEsol, and then, with r²SCAN, the best at each charge that the defect held. A relaxation stops, often at its first step in the second functional, once it is predicted to gain under 4 meV more in the first or 8 meV in the second, and that gain is counted. One that runs out of steps may have up to 50 meV left. The size correction (after Kumagai and Oba) uses a static permittivity of 7.0 to 11.9 by axis.", "The remaining notes are on the crystal's structure and ground state.", "r²SCAN puts Cu's and Ag's filled d levels too high, so such a compound's gap is typically 0.8 to 1.5 eV too narrow, and can close."], "caution": "Some of these results are doubtful; see the notes after them.", "structure": {"cell": {"a": 8.635, "b": 5.275, "c": 8.038, "beta": 98.95}, "sites": [["Ag", "2a", 0, 0, 0], ["Nb", "2c", 0, 0, 0.5], ["P", "4i", 0.3177, 0, 0.2892], ["O", "4i", 0.1997, 0, 0.4176], ["O", "4i", 0.2401, 0, 0.1112], ["O", "8j", 0.076, 0.2647, 0.6672]], "relaxed_in": "r²SCAN", "starting_structure": "a calculated one from the Alexandria database"}, "values": {"stable_charges": null, "transition_levels": null}, "ground_state": {"method": "r²SCAN", "program": "our DFT code", "energy_above_hull_meV_per_atom": 16, "magnetic_order": "none"}, "notes_on_the_results": {"notes": ["The band edges are HSE06's, by our DFT code, 3.0 eV apart. Aligned by the mean electrostatic potential, HSE06's valence-band top lies 0.82 eV below r²SCAN's, and its conduction-band bottom 0.36 eV above r²SCAN's, whose gap is 1.81 eV with the supercell's settings. Unless it is said below, a deep level stays put while those edges move, so its depth changes by that edge's shift.", "The defect's levels aren't settled, since at a charge of −3 the whole cell rearranged. Started from the same rearrangement, the perfect supercell gains nothing that matters in PBEsol, so the rearrangement is the defect's own, and reaches too far for this cell.", "The study goes on without counting those runs of the defect, so none of the numbers below is settled. That leaves no calculated state at a charge of −3, though one there may be stable. It may lie far lower, so any formation energy below may be far too high, and any charge beyond those that were calculated is a guess. As the Fermi level rises through the gap, the defect's charge goes from 0 to −1, then −2, then −3, then −4, then −5. (0/−1) isn't settled: at a charge of 0, a further hole may well be held like the one before it, but this method can't show by how much. (−1/−2) isn't settled: at a charge of −1, a further hole may well be held like the one before it, but this method can't show by how much. (−2/−3) isn't settled: at a charge of −2, a further hole may well be held like the one before it, but this method can't show by how much. (−3/−4) isn't settled: at a charge of −3, a state that holds its hole may be missing. (−4/−5) lies 2.67 eV above the valence-band top and 0.32 eV below the conduction-band bottom. It isn't known whether the defect can turn positive.", "At a charge of −5, its 6 nearest O (at first 1.94 to 1.98 Å away) move about 0.2 Å outwards. At a charge of −4, with one unpaired electron and 48% of the atoms' spin on two Ag, its 6 nearest O (at first 1.94 to 1.98 Å away) move by up to 0.4 Å outwards.", "Formation energy, not settled: 7.15 eV with the Fermi level in mid-gap (12.14 eV or less at the valence-band top and 0.84 eV at the conduction-band bottom), under the conditions of growth that favour the defect most, with a chemical potential, counted from the element at 0 K, of −8.35 eV for Nb, in equilibrium with O₂ gas at 1000 K and 1 bar, solid AgPO₃ from the Materials Project, solid NbO(PO₄) from the Materials Project and solid Ag₂Nb₂(P₂O₇)₃ (structure by analogy). Under the conditions that favour it least, it costs 1.16 eV more. These energies put the crystal 16 meV per atom above its competing phases of other formulas, which is within the functional's error, so it is taken as level with them, which narrows the chemical potentials' range or fixes them.", "At a charge of −5 the defect can capture a hole from the valence-band top, which frees 2.67 eV. Its luminescence isn't settled, since its levels aren't, so these numbers are only for information. The atoms then move, by 4.0 amu^½ Å in mass-weighted distance, and give 0.44 eV to phonons, so the emission peaks at 2.23 eV. Of that relaxation, 0.27 eV is the correction for the cell's size, mostly for the ions' polarisation beyond it. The motion and its forces are only those within the cell. By the forces that set off that motion, the phonons' mean energy is 63 meV, and so the Huang–Rhys factor is 7.0. That makes the band 0.39 eV wide at half its height in the cold, and 0.43 eV at 300 K. The two states' parabolas cross 2.9 eV up, which is the classical barrier to capture without light. Any error in HSE06's gap passes into these energies.", "At a charge of +1, −1 and −3 at least one starting structure didn't settle, or rearranged the whole cell, and is left out. At a charge of −3 or above, the vacancy's holes can bond the anions around it in many ways. So further starting structures brought those anions together, or moved one towards the empty site. The most promising new structures, if any, were also relaxed in r²SCAN, and count where it finds them clearly lower. A still lower one isn't ruled out. At a charge of −5 the correction for the cell's size is 6.9 eV. It takes the charge as a point, and hasn't been tested here at so high a charge, so what rests on that state is less sure than usual. Not every starting structure settled in the search for a distortion that traps a hole at a charge of −5, so a lower state at a charge of −4 may have been missed.", "These further numbers aren't settled. A state at a charge of −3 isn't counted, since the whole cell rearranged. If it is counted, then by r²SCAN's own states, at −3, −4 and −5, (−3/−5) lies 0.26 eV below the conduction-band bottom, and the metastable (−3/−4) lies 0.20 eV below the conduction-band bottom. A carrier in a wide orbital is counted from its band edge there, and moves with it from r²SCAN to HSE06. The energy of so spread a hole depends on the cell. At its one k-point, the perfect crystal's highest filled level lies 0.01 eV below the valence-band top. The formation energy in mid-gap is then 5.85 eV, under the conditions of growth that favour the defect most. At a charge of −4 the search for a trapped hole found one that is bound by 3.88 eV, but without the hole that structure relaxes in PBEsol to 1.42 eV below the counted one at −5."], "on_the_method": {"known_error": "This sort of defect wasn't checked systematically, but donors' levels deeper than 0.1 eV were 0.4 eV from measured ones on average, and anion vacancies' 0.6 eV; formation energies were 0.5 eV off for Schottky and Frenkel pairs, nearly all in halides, and a like calculation of neutral oxygen vacancies was 0.8 eV off."}}, "run_times": {"this_property": ["Our DFT code, r²SCAN single point (12 atoms, 63 k-points): 8 s on 4 vCPUs (Intel Xeon).", "Our DFT code, HSE06 single point with band energies (12 atoms, 63 k-points, bands at 5 k-points): 1.8 min on 16 vCPUs (Intel Xeon).", "Our DFT code, r²SCAN single point with band energies (12 atoms, 108 k-points, bands at 4 k-points): 8 s on 4 vCPUs (Intel Xeon).", "Our DFT code, r²SCAN DFPT Γ-point phonons, permittivity and Born charges with their ground state (12 atoms, 96 k-points, further k-points of its own for the field's response): 28 s on 16 vCPUs (AMD EPYC).", "pydefect, finite-size charge corrections, 34 runs: 2 to 3 s each on 4 vCPUs, summing to 72 s.", "Its runs, timed or not, include those on the perfect crystal, and any on an element, but not those behind its hull of competing phases."]}}